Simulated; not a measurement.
{"formula": "Zr3VZn8", "space_group": "R3m", "property": "magnetic ground state among collinear orders", "method": {"name": "r²SCAN", "program": "dft", "known_error": "On metals of V to Ni other than oxides and halides in our tests, it told rightly whether a magnet has a net moment or is an antiferromagnet in 82 of 96, made strong magnets' net moments 14% too large on average, and gave moments to 13 of 22 that have no magnetic order. Its competing phases and elements may have used any of our builds. Put on one zero, their energies agreed within 0.13 meV per atom in nine of ten, but about one magnetic run in fifty ended in another state."}, "notes": ["The moments are spins alone, and a site's is that within a sphere whose radius is about 0.4 of its atom's shortest bond.", "A label such as Zr1 counts that element's sites, in the structure's order.", "The polarisation is averaged over about 0.1 eV.", "Moments that are too large can reverse the polarisation's sign, as they do in iron.", "In our tests r²SCAN made most magnetic metals' net moments too large, a few by over half. A weak moment can be several times too large, and even a large one may not be real."], "caution": "Some of these results are doubtful; see the notes after them.", "values": {"magnetic_order": "ferrimagnetic", "kind_of_order_is_decided_in_this_method": true, "net_moment_μB_per_formula_unit": 1.27, "magnetisation_T": 0.078, "site_moments_μB": {"Zr1": 0.07, "Zr2": -0.49, "Zr3": -0.51, "V": 2.55, "Zn1": -0.04}, "spin_polarisation_at_fermi_level_percent": 0, "list_of_orders": [{"order": "parallel spins on V with Zr2 and Zr3 opposed", "energy_meV_per_magnetic_atom": -6.4}, {"order": "parallel spins", "energy_meV_per_magnetic_atom": 0}, {"order": "spins opposed in none of the V–V pairs at 5.14 Å and all at 8.89 Å", "energy_meV_per_magnetic_atom": 18.9}, {"order": "spins opposed in 2/3 of the V–V pairs at 5.14 Å and 1/3 at 8.89 Å", "energy_meV_per_magnetic_atom": 39}]}, "structure": {"cell": {"a": 5.123, "c": 25.245}, "sites": [["Zr", "3a", 0, 0, 0], ["Zr", "3a", 0, 0, 0.1274], ["Zr", "3a", 0, 0, 0.5059], ["V", "3a", 0, 0, 0.6286], ["Zn", "3a", 0, 0, 0.3152], ["Zn", "3a", 0, 0, 0.8151], ["Zn", "9b", 0.1671, 0.8329, 0.3978], ["Zn", "9b", 0.1669, 0.8331, 0.8988]], "relaxed_in": "r²SCAN", "starting_structure": "a calculated one, made by putting other elements into a structure from the Materials Project or the Crystallography Open Database and relaxing it with the learned potential PET-OMat"}, "ground_state": {"method": "r²SCAN", "program": "dft", "energy_above_hull_meV_per_atom": 3}, "notes_on_the_results": {"notes": ["By their coarse meshes of k-points, the list's energies can be several meV off.", "This is the lowest state found from seven collinear starts. The list's distances and energies, per V, are from rougher runs with fewer k-points, on the structure relaxed from parallel spins. With the two compared states relaxed and with the full k-points, the best other state whose large spins aren't parallel lies 31 meV per V higher. The list leaves out further states, from +40 up."]}}